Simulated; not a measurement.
{"formula": "Pd7Te", "space_group": "Fm-3m", "property": "plasma frequency and Fermi velocity", "method": {"name": "r²SCAN", "program": "The DFT code and BoltzTraP2 26.3.1", "known_error": "In our tests on 28 metals, its plasma frequencies missed the measured ones by 13% in the median and were mostly too high, most of all in the magnets Fe and FeSn, at 1.7 and 2.6 times the measured."}, "notes": ["BoltzTraP2 interpolated the bands from 969 irreducible k-points. The sums over the Fermi surface are at 300 K, without spin–orbit coupling. The plasma frequency is Drude's, unscreened. All electrons are taken to have one mean free path λ, which isn't calculated. Correlations that make electrons heavier are left out."], "values": {"plasma_frequency_eV": 2.69, "rms_fermi_velocity_1e5_m_per_s": 1.77, "resistivity_times_mean_free_path_1e-16_ohm_m2": 13.7}, "structure": {"cell": {"a": 7.945}, "sites": [["Pd", "4a", 0, 0, 0], ["Pd", "24d", 0, 0.25, 0.25], ["Te", "4b", 0.5, 0.5, 0.5]], "relaxed_in": "r²SCAN", "starting_structure": "a calculated one from the Alexandria database"}, "ground_state": {"method": "r²SCAN", "program": "dft", "energy_above_hull_meV_per_atom": 40, "magnetic_order": "none"}, "run_times": {"this_property": ["r²SCAN single point with band energies, 3 runs (8 atoms, 7×7×7 k-mesh): from 8 s (bands at 35 k-points) to 16 s (bands at 165 k-points) on 4 vCPUs (AMD EPYC), summing to 35 s.", "r²SCAN single point with band energies, 6 runs (8 atoms, 7×7×7 k-mesh): from 8 s (bands at 364 k-points) to 14 s (bands at 969 k-points) on 16 vCPUs (AMD EPYC), summing to 64 s.", "BoltzTraP2, band interpolation and Boltzmann transport, 5 runs (8 atoms, 13 bands): from 8 s (35 irreducible k-points) to 32 s (969 irreducible k-points) on 4 vCPUs (Intel Xeon), summing to 73 s.", "Together these used 24 vCPU-minutes."]}}